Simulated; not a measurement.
{"material": "amorphous Ge₁₇Te₈₃", "family": "chalcogenide glasses", "design": {"Ge": 17, "As": 0, "Sb": 0, "Si": 0, "Ga": 0, "chalcogens": {"Te": 100}}, "nominal_atomic_percent": {"Ge": 17, "Te": 83.0}, "method": "A learned potential (a NEP fitted to r²SCAN-D3) cooled 16 melts of about 400 atoms from 1400 K at 0.5 K/ps in LAMMPS. The melts were cooled under 0.1 GPa, which was then released. The densities and neighbours are the potential's, at 300 K, over the 16 that stayed amorphous. The mean coordination counts an atom's neighbours, which lie within 1.18 times the sum of the covalent radii. The neighbours are counted in the same way. The rest are means over small cells, which the potential quenched faster. r²SCAN-D3 in the DFT code relaxed the atoms without spin, in a cell whose volume the potential had set, and HSE06 was run on the result. A gap lies between a cell's highest filled and lowest empty levels at Γ. The gap without tail states leaves about four orbitals per hundred atoms out of each band. The formation energy is from the elements' crystals, with no correction. The quench is many orders of magnitude faster than any real melt's, and the glass has no hydrogen or pores, so a deposited film may be denser or lighter. This composition may crystallise or unmix when it is really melted. In tests r²SCAN-D3 lowered the potential's resting cells by 20 to 75 meV/atom, so the potential's structures are approximate.", "check_against_measurements": {"summary": "This method's density was compared with 44 bulk chalcogenide glasses. It was 5% low on average and 12% low at worst, and a change between any two was off by 4.4% (root mean square). Between like glasses of one series it did no better than keeping the volume of an atom constant. The error follows the composition, for a reason that is unchecked. Ge–As–Se glasses with at most 25% Ge and at least 60% Se were 6 to 10% too light and GeS₂ 12%, while selenides with 33 to 40% Ge were within 2%, glasses with Ga within about 3%, and tellurides 0 to 5% too light. The number density is the same quantity over the known mean mass, so it has the same errors. No deposited film was compared, and nor was any gap, formation energy or coordination number.", "properties": {"density": {"bar": "met", "least_change_taken_as_resolved": "13%"}, "number density": {"bar": "met", "least_change_taken_as_resolved": "13%"}}}, "density_g_per_cm3": {"mean": 5.447, "standard_error": 0.007}, "atoms_per_nm3": {"mean": 27.74, "standard_error": 0.038}, "mean_coordination": {"mean": 2.558, "standard_error": 0.007}, "formation_energy_ev_per_atom": {"mean": 0.078, "standard_error": 0.003}, "r2scan_gap_ev": {"mean": 0.393, "standard_error": 0.06}, "r2scan_gap_without_tail_states_ev": {"mean": 0.94, "standard_error": 0.025}, "hse06_gap_ev": {"mean": 0.6, "standard_error": 0.086}, "hse06_gap_without_tail_states_ev": {"mean": 1.273, "standard_error": 0.029}, "each_glass_density_g_per_cm3": [5.429, 5.445, 5.451, 5.477, 5.448, 5.52, 5.418, 5.426, 5.475, 5.439, 5.467, 5.387, 5.433, 5.435, 5.451, 5.452], "neighbours": {"Ge": {"Ge": {"number": 0.088, "distance_angstrom": 2.521}, "Te": {"number": 3.876, "distance_angstrom": 2.652}}, "Te": {"Ge": {"number": 0.794, "distance_angstrom": 2.652}, "Te": {"number": 1.476, "distance_angstrom": 2.894}}}, "small_cells": {"asked": 6, "relaxed": 6, "with_hse06": 6, "whose_relaxation_ended_early": 0, "with_crystalline_order": 0}, "run_times": ["a learned potential's quench at 0.5 K/ps in LAMMPS, 4 melts to a run, 4 runs (400 atoms): 4,110 to 4,309 s each on 4 vCPUs (Intel Xeon).", "a learned potential's quench of 6 small cells in LAMMPS (81 atoms): 181 s on 4 vCPUs (AMD EPYC).", "r²SCAN-D3 relaxation, 6 runs (78 to 82 atoms): 198 to 789 s each on 16 vCPUs (AMD EPYC, Intel Xeon).", "r²SCAN-D3 single point, 6 runs (78 to 82 atoms): 10 to 25 s each on 16 vCPUs (AMD EPYC, Intel Xeon).", "HSE06 single point, 6 runs (78 to 82 atoms): 28 to 60 s each on 16 vCPUs (AMD EPYC, Intel Xeon)."]}